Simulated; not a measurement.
{"formula": "PdBi4", "space_group": "P4/nbm", "property": "electric field gradients and quadrupole couplings", "method": {"name": "r²SCAN+rVV10", "program": "our DFT code", "known_error": "In our tests on 74 crystals, 83 quadrupole couplings of various elements lay typically 10% from the measured ones, and within 25% four times in five, though small ones can be far off."}, "notes": ["The gradients are for atoms at rest. Vzz is the tensor's principal value of largest size. A coupling is the size of eQVzz/h, for the isotope's tabulated quadrupole moment Q (Stone, IAEA, INDC(NDS)-0833, 2021, and for Bi arXiv:2503.19488). The gradients are calculated with harder PAW data than usual, which can change the gradients at elements other than Bi by about a tenth.", "Spin–orbit coupling is left out, which can move the gradients at and beside Bi. In our tests it moved some heavy elements' by next to nothing, and Bi's in Bi₂Se₃ by over half.", "The gradient at Pd is what is left of large parts that cancel. In our repeats of gradients over 0.3 × 10²¹ V/m² that passed our other checks, our DFT code's and VASP's sizes differed by over a quarter at 3 of 36 sites of Pd and 12 of 55 of Pt."], "caution": "Some of these results are doubtful; see the notes after them.", "values": {"sites": {"Pd": {"Vzz_1e21_V_per_m2": -2.03, "asymmetry": 0.0, "isotope": "105Pd", "quadrupole_coupling_size_MHz": 32.3, "highest_NQR_line_MHz": 9.7}, "Bi": {"Vzz_1e21_V_per_m2": -12.2, "asymmetry": 0.53, "Vzz_axis": "at right angles to c", "isotope": "209Bi", "quadrupole_coupling_size_MHz": 124, "highest_NQR_line_MHz": 20.2}}}, "structure": {"origin_choice": 2, "cell": {"a": 6.685, "c": 6.215}, "sites": [["Pd", "2a", 0.25, 0.25, 0], ["Bi", "8m", 0.0714, 0.9286, 0.2561]], "relaxed_in": "r²SCAN+rVV10", "starting_structure": "a calculated one, made by putting other elements into a structure from the Materials Project or the Crystallography Open Database and relaxing it with the learned potential PET-OMat"}, "ground_state": {"method": "r²SCAN+rVV10", "program": "our DFT code", "energy_above_hull_meV_per_atom": 56, "magnetic_order": "none"}, "notes_on_the_results": {"notes": ["By Löwdin's projections, Bi's p orbital along the axis of Vzz holds 1.07 electrons, and the two across it 1.00 each on average. These counts move charge from anions to cations, so they compare only between sites with like neighbours, and to about 0.03 electron. In our tests an imbalance of under 0.2 electron followed the gradient poorly.", "At Pd, a coarser mesh of k-points may change the gradient by up to a quarter, or by 0.04 × 10²¹ V/m² where it is small."]}, "run_times": {"this_property": ["Our DFT code, r²SCAN+rVV10 single point with electric field gradients, 2 runs (10 atoms, 800 eV cutoff): 31 s (686 k-points) and 51 s (1,458 k-points) on 16 vCPUs (AMD EPYC).", "Our DFT code, r²SCAN+rVV10 single point (10 atoms, 320 k-points): 44 s on 4 vCPUs (AMD EPYC).", "Together these used 25 vCPU-minutes."]}}